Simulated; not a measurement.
{"formula": "Bi2SnS4", "space_group": "C2/m", "property": "electric field gradients and quadrupole couplings", "method": {"name": "r²SCAN+rVV10", "program": "dft", "known_error": "In our tests on 74 crystals, 83 quadrupole couplings of various elements lay typically 10% from the measured ones, and within 25% four times in five, though small ones can be far off."}, "notes": ["The gradients are for atoms at rest. Vzz is the tensor's principal value of largest size. A coupling is the size of eQVzz/h, for the isotope's tabulated quadrupole moment Q (Stone, IAEA, INDC(NDS)-0833, 2021, and for Bi arXiv:2503.19488). A site's number counts its element's sites in the structure's order. The gradients are calculated with harder PAW data than usual, which can change the gradients at elements other than Bi by about a tenth.", "Spin–orbit coupling is left out, which can move the gradients at and beside Bi and Sn. In our tests it moved some heavy elements' by next to nothing, and Bi's in Bi₂Se₃ by over half.", "The remaining notes are on the crystal's structure and ground state.", "The ground state's two gaps alone don't show whether spin–orbit coupling has inverted the bands.", "Without spin–orbit coupling, the gap in r²SCAN+rVV10 of a compound of Pb, Bi or Po can be far wider than the real one, as it is in PbTe and Bi₂Te₃.", "With spin–orbit coupling a gap in r²SCAN+rVV10 is usually too narrow, unless the bands are inverted, so it needn't be nearer the real one than the gap without."], "caution": "Some of these results are doubtful; see the notes after them.", "values": {"sites": {"Bi": {"Vzz_1e21_V_per_m2": 7.05, "asymmetry": 0.17, "Vzz_axis": "at 67° to its shortest bond (to S)", "isotope": "209Bi", "quadrupole_coupling_size_MHz": 72.0, "highest_NQR_line_MHz": 12.0}, "Sn": {"Vzz_1e21_V_per_m2": 4.7, "asymmetry": 0.59}, "S1": {"Vzz_1e21_V_per_m2": -3.89, "asymmetry": 0.54, "isotope": "33S", "quadrupole_coupling_size_MHz": 6.53, "highest_NQR_line_MHz": 3.42}, "S2": {"Vzz_1e21_V_per_m2": 2.91, "asymmetry": 0.95, "isotope": "33S", "quadrupole_coupling_size_MHz": 4.88, "highest_NQR_line_MHz": 2.79}}}, "structure": {"cell": {"a": 15.126, "b": 4.022, "c": 6.908, "beta": 115.02}, "sites": [["Bi", "4i", 0.2709, 0, 0.2772], ["Sn", "2a", 0, 0, 0], ["S", "4i", 0.127, 0, 0.4519], ["S", "4i", 0.3654, 0, 0.0074]], "relaxed_in": "r²SCAN+rVV10", "starting_structure": "a calculated one from the Alexandria database"}, "ground_state": {"method": "r²SCAN+rVV10", "program": "dft", "energy_above_hull_meV_per_atom": 88, "magnetic_order": "none"}, "notes_on_the_results": {"notes": ["By Löwdin's projections, Bi's p orbital along the axis of Vzz holds 0.70 electrons, and the two across it 0.73 each on average. These counts move charge from anions to cations, so they compare only between sites with like neighbours, and to about 0.03 electron. In our tests an imbalance of under 0.2 electron followed the gradient poorly.", "Where the asymmetry is near 1, Vzz's sign and axis say little.", "The remaining notes are on the crystal's structure and ground state.", "Another structure of this formula, one built by analogy with a form of PbBi₂S₄, in space group Pnma, lies 66 meV per atom below the crystal."]}, "run_times": {"this_property": ["r²SCAN+rVV10 single point with electric field gradients (7 atoms, 192 k-points, 800 eV cutoff): 22 s on 4 vCPUs (AMD EPYC).", "r²SCAN+rVV10 single point (7 atoms, 192 k-points): 26 s on 4 vCPUs (Intel Xeon).", "Together these used 3.2 vCPU-minutes."]}}